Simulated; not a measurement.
{"formula": "Y2Hf2O5Se2", "space_group": "I4/mmm", "property": "point defect", "of": {"defect": "Se vacancy"}, "method": {"name": "HSE06 supercell at one k-point, with the atoms held where r²SCAN left them after a search in PBEsol, and corrected for its size", "program": "VASP 6.6.1, with our DFT code for the band gap and the permittivities, and pydefect 0.10.1 for the correction", "known_error": "Seven anion vacancies' levels were 0.5 eV from measured ones on average."}, "notes": ["Charges from +2 to 0 were calculated, in a supercell of 99 atoms whose images lie 11.8 Å apart. There, at one mean-value k-point, away from Γ, VASP relaxed five defect structures with PBEsol, and then, with r²SCAN, the best at each charge that the defect held. A relaxation stops, often at its first step in the second functional, once it is predicted to gain under 4 meV more in the first or 8 meV in the second, and that gain is counted. One that runs out of steps may have up to 50 meV left. The size correction (after Kumagai and Oba) uses a static permittivity of 13.2 to 16.7 by axis.", "The remaining notes are on the crystal's structure and ground state.", "The gap in r²SCAN is typically 20 to 30% too narrow, by our tests.", "With spin–orbit coupling a gap in r²SCAN is usually too narrow, so it needn't be nearer the real one than the gap without."], "caution": "Some of these results are doubtful; see the notes after them.", "structure": {"cell": {"a": 3.944, "c": 24.362}, "sites": [["Y", "4e", 0, 0, 0.3343], ["Hf", "4e", 0, 0, 0.0796], ["O", "2a", 0, 0, 0], ["O", "8g", 0, 0.5, 0.1031], ["Se", "4e", 0, 0, 0.2065]], "relaxed_in": "r²SCAN", "starting_structure": "a calculated one, made by putting other elements into a structure from the Materials Project or the Crystallography Open Database and relaxing it with the learned potential PET-OMat"}, "values": {"host_band_gap_eV": 3.1, "stable_charges": [2, 1, 0], "further_charges_may_be_stable": true, "transition_levels": [{"charges": "+2/+1", "above_valence_band_eV": 1.59, "below_conduction_band_eV": 1.51}, {"charges": "+1/0", "above_valence_band_eV": 2.19, "below_conduction_band_eV": 0.9}]}, "ground_state": {"method": "r²SCAN", "program": "our DFT code", "energy_above_hull_meV_per_atom": 35, "magnetic_order": "none"}, "notes_on_the_results": {"notes": ["VASP then ran HSE06 on three of the defect's structures and on the perfect cell, with the atoms held. Those are the states that were stable in r²SCAN or might become so, and the hybrid hasn't tested any other charge. The valence-band top is the perfect cell's highest level, moved by r²SCAN's step from its k-point to the true top, and the gap of 3.1 eV is HSE06's by our DFT code. These values leave out spin–orbit coupling, which narrows the ground state's gap by 0.14 eV.", "As the Fermi level rises through the gap, the defect's charge goes from +2 to +1, then 0. (+2/+1) lies 1.59 eV above the valence-band top and 1.51 eV below the conduction-band bottom. (+1/0) lies 2.19 eV above the valence-band top and 0.90 eV below the conduction-band bottom. No negative state was found to be stable in the gap.", "Counting from the valence-band top, the study from r²SCAN's energies, in the same gap, has (+2/+1) at 1.48 eV; (+1/0) at 2.11 eV.", "At a charge of +2, its 5 nearest Y (at first 2.96 to 3.12 Å away) move about 0.15 Å outwards, its nearest Hf (at first 3.09 Å away) moves by under 0.05 Å on average, its 4 nearest O (at first 3.20 Å away) move about 0.15 Å inwards, and its 4 nearest Se (at first 3.50 Å away) move about 0.15 Å inwards. At a charge of +1, with one unpaired electron and 72% of the atoms' spin on four Y and one Hf, its 5 nearest Y (at first 2.96 to 3.12 Å away) move about 0.05 Å outwards, its nearest Hf (at first 3.09 Å away) moves by under 0.05 Å on average, its 4 nearest O (at first 3.20 Å away) move about 0.05 Å inwards, and its 4 nearest Se (at first 3.50 Å away) move about 0.1 Å inwards. At a charge of 0, its 5 nearest Y (at first 2.96 to 3.12 Å away) move by under 0.05 Å on average, its nearest Hf (at first 3.09 Å away) moves about 0.05 Å inwards, its 4 nearest O (at first 3.20 Å away) move by under 0.05 Å on average, and its 4 nearest Se (at first 3.50 Å away) move about 0.05 Å inwards.", "No run was made at a negative charge, since the search stops where PBEsol shows no level of the defect's own for more electrons, so such a state isn't ruled out.", "HSE06 often makes so wide a gap too narrow, by a few tenths of an eV or, in the widest, by over 2 eV, so levels may lie further from one edge or both than is given, and one just inside the true gap may be missed."]}, "run_times": {"this_property": ["Our DFT code, HSE06 single point (11 atoms, 49 k-points): 27 s on 16 vCPUs (AMD EPYC).", "Our DFT code, r²SCAN single point with band energies (11 atoms, 144 k-points, bands at 4 k-points): 10 s on 4 vCPUs (AMD EPYC).", "Our DFT code, r²SCAN DFPT Γ-point phonons, permittivity and Born charges with their ground state (11 atoms, 100 k-points, further k-points of its own for the field's response): 35 s on 16 vCPUs (AMD EPYC).", "pydefect, finite-size charge corrections, 7 runs: 2 to 3 s each on 4 vCPUs, summing to 16 s.", "Its runs, timed or not, include those on the perfect crystal, and the semilocal search for the defect's structures."]}}